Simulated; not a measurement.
{"reaction": "[Al(H₂O)₆]³⁺ + C₅H₇O₂⁻ ⇌ [Al(C₅H₇O₂)(H₂O)₄]²⁺ + 2 H₂O", "what": "Binding of C₅H₇O₂⁻, to give Al(III) with 1 × acetylacetonate, at a net charge of +2", "ligand": {"name": "acetylacetonate", "as_a_neutral_molecule": "C₅H₈O₂", "SMILES_without_its_movable_protons,_and_with_its_donors_numbered": "CC(=[O:1])[CH-:3]C(C)=[O:2]"}, "about": "An equilibrium in water at 25 °C and infinite dilution, of the sort that decides what wet etches, cleans and polishes dissolve and keep in solution. A complex here has one central atom, and is given in its lowest form found, with whatever number of bound waters that has. Ions and ligands are crossed to fill series, so many of these species would really precipitate, polymerise or react further, or form too slowly to be seen, and none of that is considered.", "series": ["Binding of C₅H₇O₂⁻, to give M(III) with 1 × acetylacetonate, at a net charge of +2", "Binding of L, with a charge of −1, to give Al(III) with 1 × L, at a net charge of +2", "Binding of C₅H₇O₂⁻, to give Al(III) with n × acetylacetonate, at a net charge of +3 − n"], "method": {"solvent": "There are two models of the water, both inside a continuum. The fuller one gives each solute 12 explicit outer waters, beyond any that are bound to its centre. The other has no outer waters. The continuum has no hydrogen bonds, and hydrates small or highly charged ions too weakly, so without outer waters a reaction that neutralises charge is often too favourable by many powers of ten.", "structures": "The learned potential OrbMol-v2, with a cheap continuum and corrections from DFT, searched the number of bound waters, the donors, the protons' places, the shape and the conformation. The lowest forms were then relaxed in B3LYP-D4 by PySCF, in C-PCM water with SMD's radii, with def2-SVP on H to F, def2-TZVP on heavier atoms (less the main groups' f functions), and diffuse functions on N, chalcogens and halogens. They were ranked by their free energy in ωB97M-V, the main method, less 8 kJ/mol for each bound water, which is our estimate of its gain from outer waters. The lowest was given outer waters, as were any close second and any likely form with one or two more bound waters, which may last only among outer ones. The lowest of those was then taken, by that method and the potential's vibrations, or by DFT's own where those were in doubt. It's used in every method. The model with no outer waters uses the form from which that cluster was begun, which needn't be its own lowest. Except under its clusters, a species is described below as it is with no outer waters.", "outer_waters": "The learned potential searched about 250 arrangements of the outer waters on that form, and B3LYP-D4 relaxed the whole of the likeliest cluster in which the solute keeps its protons and ligands. Its vibrations are from one-sided differences of DFT's forces, less the potential's estimate of their anharmonic error. A solute X has the chemical potential of X(H₂O)₁₂, less that of (H₂O)₁₂ at a twelfth of the liquid's concentration. One minimum so stands for the liquid's many arrangements. Bound waters may come off as it relaxes, which leaves more than 12 outer ones, and those further ones are subtracted at water's own chemical potential. The solute's conformation isn't searched again among the waters, so it may keep an inner hydrogen bond that they would really open. A free ligand, or an ion with only water's ligands, usually has the mean of two or three independent searches. Any CCSD(T) value with outer waters is ωB97M-V's, plus what CCSD(T) changes in the reaction without them, in which each proton is for this counted as H₃O⁺ less H₂O. There is none if a species has another form among the waters.", "free_energies": "All methods share the terms for nuclear motion: a rigid rotor with B3LYP-D4's unscaled harmonic vibrations, from differences of its forces, with Grimme's free-rotor entropy for modes under about 100 cm⁻¹. Small imaginary wavenumbers, which waters' nearly free turns often give, count as real. The terms include the spin's multiplicity and the symmetry number, which for a complex and its clusters is that of its donors on the nearest ideal polyhedron, halved if it's chiral and its ligand isn't. A linear complex has the whole molecule's, if that is larger. Other forms, conformers and orbital degeneracy aren't counted. Solutes are at 1 mol/L, and water is the pure liquid.", "energies": "Final energies are single points by PySCF, in the def2-TZVPD basis with density fitting, in SMD's continuum of water at 25 °C, with SMD18's radii for Br and I and at least 2 Å for each metal. Elements past Kr have def2's scalar-relativistic core potentials, and there is no other relativity, no spin–orbit coupling and no counterpoise correction. The second continuum is C-PCM, with 1.2 times the van der Waals radii (1.32 Å for H, and at least 2.4 Å for metals) and no surface tensions. The values in a vacuum are on the same structures. There most ions with two or more negative charges don't bind their last electrons, which only the basis holds in. CCSD(T) is a composite estimate of its basis limit in a vacuum, with ωB97M-V's solvation energy added: Hartree–Fock in quadruple zeta, MP2's correlation extrapolated from triple and quadruple zeta (both by PySCF), and Psi4's DLPNO-CCSD(T) less its local MP2 in triple zeta, with its normal cut-offs, but for a tight one on pairs and looser ones on triples. The bases are jun-cc-pV(n+d)Z for H, B to F and Al to Cl, cc-pwCVnZ for the d block, and aug-cc-pwCVnZ less its highest diffuse shell for the heavier p block, with core potentials from Cu on. The d block's outer cores and the heavier p block's d shells are correlated, and other cores are frozen. On 14 small reactions of ours, the local approximation was 0.014 eV (0.6% of their mean size) from canonical CCSD(T) on average, and at most 0.04 eV (3%), and bound every complex a little too weakly.", "water": "With outer waters, a water molecule's chemical potential is the step from (H₂O)₁₂ to (H₂O)₁₃, by the means of about 16 searches of each. Without them, it's that of one molecule in the continuum, at 55.34 mol/L.", "properties": "Charges, spins and Wiberg's bond orders are of ωB97M-V's orbitals in SMD, in intrinsic atomic orbitals that are built on the free atoms' Hartree–Fock orbitals. The frontier levels are that calculation's too, where the lowest empty one is often a diffuse state, and the dipole is about the centre of mass.", "tests": "Of 464 species that were searched again with twice the starts, 13 came out over 14 kJ/mol lower with outer waters, which is 2.5 powers of ten in a constant, and 13 as much higher. The largest fall was 25 kJ/mol. Of 925 searches of outer waters on ions that had several, 1 ended over 25 kJ/mol above their middle one, or the lower of two. Such a stray is left out, but wouldn't be noticed in a complex with a ligand, which nearly always has only one. In 189 reactions with no outer waters, ωB97M-V/def2-QZVPPD was 2.9 kJ/mol from the main method on average (4.2% of their free energies' mean size). In 189 reactions with no outer waters, ωB97M-V by Psi4 was 0.9 kJ/mol from the main method on average (1.3% of their free energies' mean size).", "runs": "The runs below include those on rival forms, whose warnings needn't apply to the forms that are used."}, "results": [{"model": "with 12 outer waters", "equation": "[Al(H₂O)₆]³⁺ + C₅H₇O₂⁻ ⇌ [Al(C₅H₇O₂)(H₂O)₄]²⁺ + 2 H₂O", "known_error": "Against 553 binding constants that were measured, or follow from measured constants, ωB97M-V's values with 12 outer waters were 2.5 powers of ten off on average (50% of their mean size), with a mean error of +1.8. The other methods' average misses were: PBE0-D3(BJ) 3.3, r²SCAN-D4 2.9, CCSD(T) 2.5 (on 131). Between like-charged cases that differ only in the ion or the ligand, the 2741 changes were off by 67% of their measured mean size, and 92% of the 1754 of a power of ten or more had the right sign. Within one oxidation state, the 2708 changes were off by 67% of their measured mean size, and 92% of the 1736 of a power of ten or more had the right sign. The check of ωB97M-V, whose marks were 2 powers of ten, 50% and 85%, was missed. For the 172 with a ligand that we class, like this one, as binding by two donors, the mean error was +2.3, with a standard deviation of 1.8. For the 51 with this case's charges, the mean error was +0.3, with a standard deviation of 2.1. For the 10 with this ion, the mean error was +3.8, with a standard deviation of 4.7. For the 27 with this ligand, the mean error was +2.8, with a standard deviation of 1.5.", "scatter": "Independent searches of one solute's outer waters scatter by about 6 kJ/mol, which here is a standard deviation of about 1.3 in the value.", "log₁₀ K of binding": {"ωB97M-V": 14.0, "PBE0-D3(BJ)": 15.1, "r²SCAN-D4": 14.0, "CCSD(T)": 13.4}, "agreement": "The 4 methods agree in sign, and span 1.7, or 12% of ωB97M-V's value. They share the structures and the model of the water, whose errors aren't in that spread."}, {"model": "with no outer waters", "equation": "[Al(H₂O)₆]³⁺ + C₅H₇O₂⁻ ⇌ [Al(C₅H₇O₂)(H₂O)₄]²⁺ + 2 H₂O", "known_error": "Against 553 binding constants that were measured, or follow from measured constants, ωB97M-V's values with no outer waters were 9.3 powers of ten off on average (185% of their mean size), with a mean error of +9.3. The other methods' average misses were: PBE0-D3(BJ) 10.0, r²SCAN-D4 10.1, LC-ωPBE-D3(BJ) 10.4, CCSD(T) 9.1 (on 188). Between like-charged cases that differ only in the ion or the ligand, the 2741 changes were off by 121% of their measured mean size, and 93% of the 1754 of a power of ten or more had the right sign. Within one oxidation state, the 2708 changes were off by 120% of their measured mean size, and 93% of the 1736 of a power of ten or more had the right sign. The check of ωB97M-V, whose marks were 2 powers of ten, 50% and 85%, was missed. For the 172 with a ligand that we class, like this one, as binding by two donors, the mean error was +9.8, with a standard deviation of 4.6. For the 51 with this case's charges, the mean error was +10.5, with a standard deviation of 5.4. For the 10 with this ion, the mean error was +20.4, with a standard deviation of 11.9. For the 27 with this ligand, the mean error was +10.1, with a standard deviation of 3.0.", "log₁₀ K of binding": {"ωB97M-V": 24.6, "PBE0-D3(BJ)": 24.5, "r²SCAN-D4": 23.8, "LC-ωPBE-D3(BJ)": 25.1, "CCSD(T)": 24.0}, "agreement": "The 5 methods agree in sign, and span 1.3, or 5% of ωB97M-V's value. They share the structures and the model of the water, whose errors aren't in that spread.", "in_another_continuum": {"ωB97M-V in C-PCM": 33.3}}], "free_energy's_parts_kJ_per_mol": {"ωB97M-V energy in a vacuum": -1429.5, "ωB97M-V SMD solvation": 1303.0, "B3LYP-D4 nuclear motion, with spin and symmetry": -13.9, "total with no outer waters": -140.4, "ωB97M-V change to the model with outer waters": 60.3, "total with 12 outer waters": -80.0}, "species": [{"species": "[Al(H₂O)₆]³⁺", "spin": "singlet", "coordination_number": 6, "shape": "octahedral", "bonds_to_the_centre": [{"donor": "H₂O", "B3LYP-D4_lengths_Å": [1.901, 1.901, 1.902, 1.902, 1.902, 1.903], "ωB97M-V_bond_orders": [0.38, 0.38, 0.38, 0.38, 0.37, 0.38]}], "ωB97M-V_charges_e": {"Al": 1.6, "H₂O, on average": 0.23}, "most_positive_proton": {"on": "O", "ωB97M-V_charge_e": 0.462, "B3LYP-D4_bond_length_Å": 0.973}, "ωB97M-V_levels_eV": {"highest filled": -13.354, "lowest empty": 0.156}, "ωB97M-V_dipole_D": 2.11, "ωB97M-V_SMD_solvation_energy_kJ_per_mol": -1971.8, "CCSD_T1_diagnostic": 0.008, "B3LYP-D4_zero_point_energy_kJ_per_mol": 400.5, "B3LYP-D4_symmetric_stretch_of_the_bonds_to_the_centre_cm⁻¹": 475, "symmetry_number": 24, "searched": {"relaxations by the learned potential": 264, "constitutions ranked by DFT": 7, "forms that DFT began to relax": 2}, "its_clusters_with_outer_waters": [{"hydrogen_bonds_given_to_the_outer_waters": 12, "hydrogen_bonds_taken_from_them": 1, "ωB97M-V_charge_on_them_e": 1.05, "B3LYP-D4_bonds_to_the_centre_Å": {"H₂O": [1.897, 1.899, 1.904, 1.906, 1.91, 1.936]}, "ωB97M-V_chemical_potential_less_that_with_no_outer_waters_kJ_per_mol": -100.9}, {"hydrogen_bonds_given_to_the_outer_waters": 12, "hydrogen_bonds_taken_from_them": 1, "ωB97M-V_charge_on_them_e": 1.06, "B3LYP-D4_bonds_to_the_centre_Å": {"H₂O": [1.897, 1.903, 1.908, 1.912, 1.913, 1.917]}, "ωB97M-V_chemical_potential_less_that_with_no_outer_waters_kJ_per_mol": -102.1}, {"hydrogen_bonds_given_to_the_outer_waters": 12, "hydrogen_bonds_taken_from_them": 1, "ωB97M-V_charge_on_them_e": 1.04, "B3LYP-D4_bonds_to_the_centre_Å": {"H₂O": [1.903, 1.906, 1.907, 1.907, 1.916, 1.925]}, "ωB97M-V_chemical_potential_less_that_with_no_outer_waters_kJ_per_mol": -100.4}]}, {"species": "C₅H₇O₂⁻", "spin": "singlet", "ωB97M-V_most_negative_donor's_charge_e": -0.73, "ωB97M-V_levels_eV": {"highest filled": -7.917, "lowest empty": 1.159}, "ωB97M-V_dipole_D": 3.38, "ωB97M-V_SMD_solvation_energy_kJ_per_mol": -252.1, "CCSD_T1_diagnostic": 0.0166, "B3LYP-D4_zero_point_energy_kJ_per_mol": 285.4, "symmetry_number": 1, "searched": {"relaxations by the learned potential": 176, "constitutions ranked by DFT": 1, "forms that DFT began to relax": 3}, "its_clusters_with_outer_waters": [{"hydrogen_bonds_given_to_the_outer_waters": 0, "hydrogen_bonds_taken_from_them": 6, "ωB97M-V_charge_on_them_e": -0.41, "ωB97M-V_chemical_potential_less_that_with_no_outer_waters_kJ_per_mol": -14.3}, {"hydrogen_bonds_given_to_the_outer_waters": 0, "hydrogen_bonds_taken_from_them": 5, "ωB97M-V_charge_on_them_e": -0.37, "ωB97M-V_chemical_potential_less_that_with_no_outer_waters_kJ_per_mol": -11.1}, {"hydrogen_bonds_given_to_the_outer_waters": 0, "hydrogen_bonds_taken_from_them": 5, "ωB97M-V_charge_on_them_e": -0.37, "ωB97M-V_chemical_potential_less_that_with_no_outer_waters_kJ_per_mol": -7.1}]}, {"species": "[Al(C₅H₇O₂)(H₂O)₄]²⁺", "spin": "singlet", "coordination_number": 6, "shape": "octahedral", "opposite_each_other": ["H₂O and H₂O", "H₂O and carbonyl O of C₅H₇O₂", "H₂O and carbonyl O of C₅H₇O₂"], "bonds_to_the_centre": [{"donor": "carbonyl O of C₅H₇O₂", "B3LYP-D4_lengths_Å": [1.836, 1.844], "ωB97M-V_bond_orders": [0.45, 0.44]}, {"donor": "H₂O", "B3LYP-D4_lengths_Å": [1.916, 1.933, 1.94, 1.946], "ωB97M-V_bond_orders": [0.36, 0.35, 0.35, 0.35]}], "ωB97M-V_charges_e": {"Al": 1.52, "C₅H₇O₂": -0.4, "H₂O, on average": 0.22}, "most_positive_proton": {"on": "O", "ωB97M-V_charge_e": 0.457, "B3LYP-D4_bond_length_Å": 0.972}, "ωB97M-V_levels_eV": {"highest filled": -9.393, "lowest empty": 0.233}, "ωB97M-V_dipole_D": 11.71, "ωB97M-V_SMD_solvation_energy_kJ_per_mol": -859.2, "CCSD_T1_diagnostic": 0.0127, "B3LYP-D4_zero_point_energy_kJ_per_mol": 562.8, "symmetry_number": 2, "searched": {"relaxations by the learned potential": 660, "constitutions ranked by DFT": 41, "forms that DFT began to relax": 6}, "B3LYP-D4_harmonic_wavenumbers_cm⁻¹": "45 70 93 106 110 128 143 159 166 167 195 204 206 226 246 254 274 287 300 304 325 353 363 376 403 432 465 475 497 536 573 626 674 697 699 706 717 725 823 969 972 1027 1031 1037 1052 1210 1317 1350 1358 1380 1418 1419 1439 1441 1567 1581 1586 1590 1596 1603 3035 3036 3109 3110 3166 3166 3235 3729 3730 3733 3737 3800 3803 3803 3808", "B3LYP-D4_atoms_Å": "Al 0.000 0.000 0.000; C 1.681 1.681 3.407; C 0.869 0.727 2.590; O 0.873 0.937 1.315; C 0.158 -0.320 3.192; C -0.614 -1.243 2.468; C -1.340 -2.352 3.160; O -0.741 -1.201 1.186; H 2.727 1.653 3.059; H 1.312 2.706 3.235; H 1.641 1.449 4.478; H 0.211 -0.426 4.273; H -2.413 -2.290 2.917; H -1.204 -2.322 4.248; H -0.976 -3.317 2.769; O -1.511 1.223 0.094; O 0.685 1.168 -1.380; O -0.879 -0.970 -1.399; O 1.554 -1.126 -0.280; H -2.373 0.957 -0.268; H -1.684 1.679 0.936; H 1.640 1.194 -1.559; H 0.355 2.082 -1.430; H -1.593 -1.598 -1.200; H -1.052 -0.578 -2.271; H 2.408 -0.860 0.102; H 1.737 -1.522 -1.149", "its_clusters_with_outer_waters": [{"hydrogen_bonds_given_to_the_outer_waters": 8, "hydrogen_bonds_taken_from_them": 2, "ωB97M-V_charge_on_them_e": 0.64, "B3LYP-D4_bonds_to_the_centre_Å": {"carbonyl O of C₅H₇O₂": [1.883, 1.893], "H₂O": [1.885, 1.904, 1.917, 1.92]}, "ωB97M-V_chemical_potential_less_that_with_no_outer_waters_kJ_per_mol": -69.7}], "the_first_cluster's_B3LYP-D4_atoms_Å": "Al 0.000 0.000 0.000; C 1.802 1.460 3.501; C 1.048 0.512 2.622; O 0.754 0.946 1.443; C 0.682 -0.759 3.085; C -0.086 -1.667 2.339; C -0.518 -2.972 2.932; O -0.472 -1.440 1.134; H 2.725 1.774 2.986; H 1.196 2.367 3.657; H 2.052 1.016 4.472; H 0.970 -1.039 4.096; H -1.619 -3.021 2.931; H -0.147 -3.108 3.955; H -0.159 -3.796 2.294; O -1.708 0.813 0.330; O 0.428 1.431 -1.151; O -0.718 -1.007 -1.447; O 1.724 -0.785 -0.297; H -2.381 0.783 -0.411; H -1.717 1.753 0.658; H 1.314 1.524 -1.604; H -0.228 1.896 -1.738; H -1.454 -1.646 -1.259; H -0.852 -0.587 -2.341; H 2.524 -0.216 -0.166; H 1.897 -1.352 -1.107; O -0.895 0.202 -3.817; H -1.043 1.164 -3.634; H -1.549 -0.060 -4.482; O 3.880 0.837 -0.082; H 4.743 0.417 0.061; H 3.792 1.491 0.632; O 2.304 -2.209 -2.437; H 2.119 -1.566 -3.167; H 1.699 -2.951 -2.588; O 0.945 3.682 0.945; H 1.004 2.707 1.070; H 1.195 3.825 0.019; O -1.761 3.421 0.979; H -2.128 3.710 1.828; H -0.795 3.654 0.997; O 1.803 -0.193 -4.197; H 0.825 -0.043 -4.178; H 2.050 -0.246 -5.133; O -3.509 0.944 -1.619; H -3.497 1.928 -1.660; H -3.088 0.655 -2.444; O -1.003 2.757 -2.952; H -0.260 3.384 -3.121; H -1.732 3.245 -2.504; O -3.064 3.675 -1.419; H -3.645 4.445 -1.506; H -2.660 3.724 -0.519; O 2.700 1.746 -2.459; H 3.321 1.419 -1.775; H 2.565 1.024 -3.116; O -2.441 -2.747 -0.390; H -1.927 -2.479 0.400; H -3.338 -2.413 -0.232; O 1.375 4.075 -3.316; H 1.571 4.843 -2.760; H 1.945 3.353 -2.970"}], "run_times": ["a search by a learned potential (OrbMol-v2, with a cheap continuum), with single points by B3LYP-D4 in C-PCM water in PySCF, 3 runs (3 to 22 atoms): 18 to 154 s each on 8 vCPUs (AMD EPYC).", "relaxation of the likeliest forms by B3LYP-D4 in C-PCM water, in PySCF, 2 runs (19 to 30 atoms): 181 to 678 s each on 8 vCPUs (AMD EPYC).", "a search by a learned potential (OrbMol-v2, with a cheap continuum), with single points and forces by B3LYP-D4 in C-PCM water in PySCF (22 atoms): 209 s on 8 vCPUs (AMD EPYC).", "relaxation of the likeliest forms by B3LYP-D4 in C-PCM water, in PySCF, 2 runs (3 to 14 atoms): 17 to 129 s each on 4 vCPUs (AMD EPYC).", "vibrations by B3LYP-D4 in C-PCM water, in PySCF, 2 runs (3 to 14 atoms): 5 to 218 s each on 4 vCPUs (AMD EPYC).", "def2-TZVPD single points in PySCF, in four functionals in SMD water, and in ωB97M-V also in C-PCM and a vacuum, 8 runs (3 to 27 atoms): 11 to 1,553 s each on 4 vCPUs (AMD EPYC, Intel Xeon).", "vibrations by B3LYP-D4 in C-PCM water, in PySCF, 2 runs (19 to 27 atoms): 289 to 888 s each on 16 vCPUs (AMD EPYC, Intel Xeon).", "a search of outer waters by a learned potential (OrbMol-v2, with a cheap continuum), 7 runs (50 to 63 atoms): 811 to 1,266 s each on 32 vCPUs (AMD EPYC).", "relaxation with outer waters by B3LYP-D4 in C-PCM water, in PySCF, 7 runs (50 to 63 atoms): 524 to 1,426 s each on 16 vCPUs (AMD EPYC).", "vibrations with outer waters by B3LYP-D4 in C-PCM water, in PySCF, 15 runs (50 to 63 atoms): 952 to 2,920 s each on 32 vCPUs (AMD EPYC, Intel Xeon).", "def2-TZVPD single points in PySCF, in three functionals in SMD water, 6 runs (50 to 55 atoms): 827 to 2,255 s each on 16 vCPUs (AMD EPYC).", "a search by a learned potential (OrbMol-v2, with a cheap continuum), with single points by B3LYP-D4 in C-PCM water in PySCF (30 atoms): 458 s on 16 vCPUs (AMD EPYC).", "a search by a learned potential (OrbMol-v2, with a cheap continuum), with single points and forces by B3LYP-D4 in C-PCM water in PySCF, 2 runs (30 atoms): 413 to 425 s each on 16 vCPUs (Intel Xeon).", "def2-TZVPD single points in PySCF, in three functionals in SMD water (63 atoms): 1,044 s on 32 vCPUs (Intel Xeon)."]}